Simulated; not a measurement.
{"reaction": "Sb(OMe)3 + H2O → Sb(OH)(OMe)2 + MeOH", "what": "Exchange of OMe in trimethoxoantimony with H2O, in the gas", "ligands": {"OMe": "methoxo", "OH": "hydroxo"}, "about": "Each species is calculated as one uncharged molecule in vacuum, in its lowest form found, whatever its form in a real solid, liquid or vapour. Molecules are chosen to fill series, and some have never been made.", "series": ["Exchange of OMe in M(OMe)3 with H2O, in the gas", "Exchange of X in SbX3 with H2O, in the gas"], "method": {"program": "The DFT code, in Gaussian basis sets, with all electrons and scalar relativity (X2C).", "structures": "Shapes, conformers and spins were searched with the learned potential OrbMol-v2. The lowest few of each spin were then relaxed in PBE0-D3(BJ), which also gave the harmonic vibrations. That used x2c-TZVPPall on C and H, and the energies' basis on other atoms.", "energies": "Single points on those structures, each with a search for lower electronic states, in x2c-TZVPPall (quadruple zeta from K on) with added diffuse functions, and with no counterpoise correction. Open shells are unrestricted, and so is a singlet where that lowers it. Each species has the spin that is lowest in ωB97M-V, which is the main method. ωB97M(2) is a double hybrid.", "CCSD(T)": "On restricted Hartree–Fock orbitals, in x2c-TZVPPall, plus MP2's change on going to x2c-QZVPPall with added diffuse functions. Hf to Hg instead have cc-pwCVTZ-PP and cc-pwCVQZ-PP, with core potentials. The valence is correlated, with any shells just under it, and the rest is frozen. It isn't extrapolated to a complete basis.", "thermal_terms": "An ideal gas at 1 bar, of rigid rotors with PBE0-D3(BJ)'s unscaled harmonic vibrations. The entropy of modes under about 100 cm⁻¹ is damped by Grimme's formula. Only one conformer counts, so entropies and free energies of floppy molecules are rough. All the methods share these terms, and the spin–orbit shift.", "charges_and_bond_orders": "Intrinsic charges and spin populations come from the DFT code's own form of intrinsic atomic orbitals, and bond orders are Wiberg–Mayer indices in similar orbitals.", "spin_orbit_coupling": "Its shift is that of self-consistent two-component PBE0, in a triple-zeta basis with spin–orbit core potentials on heavy atoms. A light degenerate radical has its first-order lowering instead, and a free F, Cl or Br atom has its hydride's shift plus that lowering (an atom's from the DFT code's built-in PBE atom)."}, "check_against_measurements": "This reaction counts as unchecked, as the check had too few cases like it. On 30 measured exchange enthalpies (nearly all the mean, per ligand, of replacing all of a centre's halides, methyls or hydrides with HF or water), ωB97M-V is off by a mean of 5 kJ/mol (11%), and passes the marks that were set beforehand.", "check_of_the_search": "Of 139 random reactions that were searched again, with 2.5 times the effort and other random starts, 0 of 263 species and 2 of 32 saddles came out over 4 kJ/mol lower. The largest fall in a barrier was 41 kJ/mol (13%). The reaction enthalpies moved by a mean of 0.1 kJ/mol (0.04%). That leaves out 1 whose repeat hadn't ended.", "products_less_reactants": {"enthalpy_at_298_K_kJ_per_mol": {"ωB97M-V": -0.6, "PBE0-D3(BJ)": -1.0, "r²SCAN-D4": -2.1, "ωB97M(2)": 0.5, "CCSD(T)": 2.4}, "agreement": "The 5 values leave its sign open, as at least one is within 4 kJ/mol of zero. They span 4 kJ/mol.", "its_parts_kJ_per_mol": {"ωB97M-V electronic energy": -1.6, "spin–orbit shift": 0.0, "PBE0-D3(BJ) zero-point energy": 3.8, "heating to 298 K": -2.8}, "PBE0-D3(BJ)_entropy_at_298_K_J_per_mol_K": 18, "ωB97M-V_Gibbs_energy_at_1_bar_kJ_per_mol": {"298 K": -6, "500 K": -10, "700 K": -15}, "D3(BJ)_dispersion's_part_of_PBE0's_value_kJ_per_mol": 5.1}, "barrier": {"path": "One step, in the reactant's spin, in which one molecule of the co-reactant binds to the centre, and passes a hydrogen to the leaving ligand's donor atom. No other mechanism was searched, and one may be faster. Any complex of the two reactants isn't calculated here. Where a Lewis acid meets a base such as NH3 or H2O, the barrier from their complex can be higher by 100 kJ/mol or more.", "search": "It's the lowest found in 32 tries with the learned potential OrbMol-v2, refined in PBE0-D3(BJ). Only the potential's own saddle, which lies close by, was followed downhill to both sides.", "check_against_measurements": "This kind of step is unchecked, as the check had no such case. A check on 9 measured activation energies (of β-hydride elimination from alkyls of B, Al and Ga, and of the decay of SiH4, Si2H6 and GeH4) missed its marks, as only 5 gave a saddle in PBE0. With ωB97M-V added for such saddles, 9 of the same cases give one, and ωB97M-V is off by a mean of 10 kJ/mol (6.3%), and most on Si2H6, whose saddle lies under its products. Its changes between like molecules are 83% off, and too few are clear for a verdict.", "from_the_separate_reactants_to_the_saddle_without_tunnelling": {"enthalpy_at_298_K_kJ_per_mol": {"ωB97M-V": 36.3, "PBE0-D3(BJ)": 29.3, "r²SCAN-D4": 20.8, "ωB97M(2)": 38.8, "CCSD(T)": 40.1}, "agreement": "The 5 values agree on its sign. They span 19 kJ/mol, or 53% of ωB97M-V's.", "its_parts_kJ_per_mol": {"ωB97M-V electronic energy": 40.1, "spin–orbit shift": 0.2, "PBE0-D3(BJ) zero-point energy": 2.2, "heating to 298 K": -6.1}, "PBE0-D3(BJ)_entropy_at_298_K_J_per_mol_K": -162, "ωB97M-V_Gibbs_energy_at_1_bar_kJ_per_mol": {"298 K": 85, "500 K": 118, "700 K": 150}, "D3(BJ)_dispersion's_part_of_PBE0's_value_kJ_per_mol": -6.6}, "saddle_in_PBE0-D3(BJ)": {"imaginary_wavenumber_cm⁻¹": 531, "breaking": [{"bond": "O–H", "length_Å": 1.338, "order": 0.32}, {"bond": "Sb–O", "length_Å": 2.144, "order": 0.45}], "forming": [{"bond": "O–H", "length_Å": 1.104, "order": 0.51}, {"bond": "Sb–O", "length_Å": 2.193, "order": 0.45}], "moving_hydrogen's_intrinsic_charge_e": 0.38, "centre's_intrinsic_charge_e": 1.47, "atoms_Å": "Sb 0.000 0.000 0.000; C -1.977 1.854 -1.238; O -1.623 1.097 -0.102; H -3.042 2.087 -1.165; H -1.801 1.305 -2.166; H -1.426 2.800 -1.276; C 0.938 0.394 -2.755; O -0.017 -0.289 -1.991; H 1.378 -0.282 -3.494; H 0.488 1.239 -3.292; H 1.767 0.798 -2.151; C -1.842 -2.367 -1.008; O -0.888 -1.952 -0.040; H -2.164 -3.379 -0.762; H -2.705 -1.697 -1.019; H -1.368 -2.351 -1.986; O -1.041 -0.628 1.825; H -1.253 -1.614 0.945; H -1.805 -0.052 1.919"}}, "rates": {"method": "Transition-state theory for this one path, with no tunnelling or recrossing, for a free precursor molecule in 100 Pa of the co-reactant. It's capped where the step or its reverse would outrun the collisions of hard spheres 5 Å across. Where the two bind by over about 90 kJ/mol, most of the precursor can be held as their complex, and reacts more slowly than this. It's the forward rate alone, in the high-pressure limit, so a small molecule at a reactor's pressure can be far slower, and a surface far faster. The rates aren't checked against measurements, and an error of 10 kJ/mol changes one 8-fold at 300 °C. The methods share their entropies, whose error can be tenfold too, and isn't in the spread.", "200 °C": {"log10_of_the_rate_per_s": {"ωB97M-V": -2.5, "PBE0-D3(BJ)": -1.7, "r²SCAN-D4": -0.8, "ωB97M(2)": -2.8, "CCSD(T)": -2.9}, "spread_across_methods_in_powers_of_ten": 2.1, "in_ωB97M-V": {"set_by": "the saddle", "ΔH_kJ_per_mol": 36, "log10_of_the_prefactor_of_exp(−ΔH/RT)_per_s": 1.4}}, "300 °C": {"log10_of_the_rate_per_s": {"ωB97M-V": -1.7, "PBE0-D3(BJ)": -1.1, "r²SCAN-D4": -0.3, "ωB97M(2)": -2.0, "CCSD(T)": -2.1}, "spread_across_methods_in_powers_of_ten": 1.8, "in_ωB97M-V": {"set_by": "the saddle", "ΔH_kJ_per_mol": 36, "log10_of_the_prefactor_of_exp(−ΔH/RT)_per_s": 1.6}}, "400 °C": {"log10_of_the_rate_per_s": {"ωB97M-V": -1.2, "PBE0-D3(BJ)": -0.6, "r²SCAN-D4": 0.0, "ωB97M(2)": -1.4, "CCSD(T)": -1.5}, "spread_across_methods_in_powers_of_ten": 1.5, "in_ωB97M-V": {"set_by": "the saddle", "ΔH_kJ_per_mol": 37, "log10_of_the_prefactor_of_exp(−ΔH/RT)_per_s": 1.7}}}, "species": [{"species": "Sb(OMe)3", "name": "trimethoxoantimony", "formula": "C3H9O3Sb", "spin": "singlet", "starts_relaxed": {"by the learned potential": 32, "by DFT, until clearly higher": 2}, "in_PBE0-D3(BJ)": {"bonds_to_the_centre": [{"ligand": "OMe", "count": 1, "distances_Å": {"Sb–O": 1.95}, "bond_order": 0.75, "relaxed_force_constant_N_per_m": 309, "ligand's_intrinsic_charge_e": -0.49}, {"ligand": "OMe", "count": 1, "distances_Å": {"Sb–O": 1.96}, "bond_order": 0.72, "relaxed_force_constant_N_per_m": 303, "ligand's_intrinsic_charge_e": -0.5}, {"ligand": "OMe", "count": 1, "distances_Å": {"Sb–O": 1.935}, "bond_order": 0.78, "relaxed_force_constant_N_per_m": 330, "ligand's_intrinsic_charge_e": -0.48}], "angles_degrees": {"O–Sb–O": [93, 96, 102]}, "centre's_charge_e": {"intrinsic": 1.46, "Bader": 1.92}, "dipole_moment_D": 1.25, "highest_filled_level_eV": -7.69, "orbital_gap_eV": 6.93, "zero_point_energy_kJ_per_mol": 328.3, "entropy_at_298_K_J_per_mol_K": 444, "strongest_harmonic_infrared_bands_[cm⁻¹,km/mol]": [[538, 104], [549, 95], [1085, 92], [1098, 297], [1117, 205]], "atoms_Å": "Sb 0.000 0.000 0.000; C -2.097 1.642 -1.315; O -1.116 1.570 -0.305; H -3.052 1.241 -0.960; H -1.807 1.095 -2.218; H -2.241 2.692 -1.580; C 1.195 0.663 -2.590; O 0.446 -0.299 -1.885; H 1.358 0.289 -3.603; H 0.671 1.623 -2.658; H 2.178 0.842 -2.137; C -2.090 -1.843 -1.085; O -1.305 -1.430 0.015; H -2.277 -2.914 -0.982; H -3.052 -1.322 -1.087; H -1.589 -1.668 -2.039"}}, {"species": "H2O", "name": "water", "formula": "H2O", "smiles": "O", "spin": "singlet"}, {"species": "Sb(OH)(OMe)2", "name": "hydroxodimethoxoantimony", "formula": "C2H7O3Sb", "spin": "singlet", "starts_relaxed": {"by the learned potential": 32, "by DFT, until clearly higher": 3}, "in_PBE0-D3(BJ)": {"bonds_to_the_centre": [{"ligand": "OH", "count": 1, "distances_Å": {"Sb–O": 1.942}, "bond_order": 0.79, "relaxed_force_constant_N_per_m": 338, "ligand's_intrinsic_charge_e": -0.49}, {"ligand": "OMe", "count": 1, "distances_Å": {"Sb–O": 1.961}, "bond_order": 0.72, "relaxed_force_constant_N_per_m": 306, "ligand's_intrinsic_charge_e": -0.5}, {"ligand": "OMe", "count": 1, "distances_Å": {"Sb–O": 1.948}, "bond_order": 0.76, "relaxed_force_constant_N_per_m": 313, "ligand's_intrinsic_charge_e": -0.49}], "angles_degrees": {"O–Sb–O": [90, 96, 100]}, "centre's_charge_e": {"intrinsic": 1.47, "Bader": 1.91}, "dipole_moment_D": 1.6, "highest_filled_level_eV": -7.73, "orbital_gap_eV": 6.82, "zero_point_energy_kJ_per_mol": 253.6, "entropy_at_298_K_J_per_mol_K": 412, "strongest_harmonic_infrared_bands_[cm⁻¹,km/mol]": [[543, 112], [638, 90], [872, 81], [1090, 192], [1109, 187]], "atoms_Å": "Sb 0.000 0.000 0.000; O 1.566 -0.984 -0.592; H 1.382 -1.928 -0.604; C -2.174 -1.743 0.934; O -0.799 -1.677 0.628; H -2.402 -2.764 1.245; H -2.799 -1.499 0.068; H -2.449 -1.071 1.757; C -1.056 -0.991 -2.563; O -0.998 0.101 -1.669; H -1.330 -1.923 -2.056; H -1.818 -0.770 -3.313; H -0.099 -1.141 -3.071"}}, {"species": "MeOH", "name": "methanol", "formula": "CH4O", "smiles": "CO", "spin": "singlet"}], "run_times": ["search over shapes, conformers and spins, with the learned potential OrbMol-v2, 4 runs (3 to 16 atoms): 13 to 136 s each on 4 vCPUs (AMD EPYC).", "PBE0-D3(BJ) relaxations and vibrations, in the DFT code, 2 runs (13 to 16 atoms): 222 to 272 s each on 8 vCPUs (AMD EPYC).", "single points in four functionals, with PBE0's charges and bond orders, in the DFT code, 3 runs (13 to 19 atoms): 71 to 144 s each on 8 vCPUs (AMD EPYC).", "PBE0-D3(BJ) relaxations and vibrations, in the DFT code, 2 runs (3 to 6 atoms): 7 to 16 s each on 4 vCPUs (AMD EPYC).", "single points in four functionals, with PBE0's charges and bond orders, in the DFT code, 2 runs (3 to 6 atoms): 13 to 20 s each on 4 vCPUs (AMD EPYC).", "PBE0 single points without and with spin–orbit coupling, in the DFT code, 4 runs (3 to 16 atoms): 3 to 20 s each on 4 vCPUs (AMD EPYC).", "CCSD(T) in a triple-zeta basis, and MP2 in a quadruple-zeta one, in the DFT code, 3 runs (13 to 19 atoms): 92 to 617 s each on 16 vCPUs (AMD EPYC).", "CCSD(T) in a triple-zeta basis, and MP2 in a quadruple-zeta one, in the DFT code, 2 runs (3 to 6 atoms): 3 to 5 s each on 4 vCPUs (AMD EPYC).", "search for the saddle point, with the learned potential OrbMol-v2 (19 atoms): 322 s on 4 vCPUs (Intel Xeon).", "PBE0-D3(BJ) saddle search and vibrations, in the DFT code (19 atoms): 203 s on 8 vCPUs (AMD EPYC).", "PBE0 single points without and with spin–orbit coupling, in the DFT code (19 atoms): 17 s on 8 vCPUs (AMD EPYC)."]}